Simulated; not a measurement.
{"formula": "La6Ga2ON", "space_group": "Fm-3m", "property": "optical response and colour of a metal", "method": {"name": "r²SCAN+rVV10", "program": "dft", "known_error": "In our tests on 21 metals, its reflectance near 633 nm missed the measured one by 4 percentage points in the median, but by 19 to 28 in copper, TiN and AuAl₂, and in an earlier test by 38 in VN."}, "notes": ["The spectrum is that of independent particles, without local fields or spin–orbit coupling. The free electrons' damping isn't calculated, but taken as 0.1 eV. The transitions between bands are smeared by 0.1 eV, and their lifetimes, which would smooth peaks and dips, are left out.", "A reflectance is a flat surface's at normal incidence, and the colour is that of its mirror reflection in daylight. They and ε are means over polarisations. The film is free-standing and has that mean ε, and the sunlight is AM1.5G. The sphere is far smaller than the wavelength, and a value for a range is a mean over photon energy. The dip is the lowest clear local minimum from 390 to 750 nm, and its place is only rough.", "r²SCAN+rVV10 misplaces the f levels of La, so the transitions from or to them are unreliable.", "The lowest plasmon is taken as the first energy at which ε₁ rises through zero with an ε₂ under 2, or under 5 if that zero is sharp. The strongest peak of energy loss can lie far higher. Over 8 eV ε₁ often grazes zero, so the plasmon can be many eV wide, and another zero could have counted. Its energy hasn't been tested against measurement."], "values": {"unscreened_plasma_energy_of_free_electrons_eV": 3.34, "lowest_plasmon_eV": 9.32, "interband_onset_eV": null, "reflectance_percent": {"450 nm": 58, "550 nm": 55, "633 nm": 63, "650 nm": 64}, "permittivity_at_633_nm": {"ε1": -8.7, "ε2": 19}, "dip_in_reflectance": {"wavelength_nm": 530, "reflectance_percent": 54}, "interband_ε2": {"0.5 eV": 12, "0.75 eV": 26, "1 eV": 28, "1.25 eV": 26, "1.5 eV": 37, "2 eV": 18, "3 eV": 6.5, "5 eV": 7.9}, "plasmonic_quality_−ε1/ε2_at_633_nm": 0.46, "colour_CIELAB": {"L*": 81, "a*": 5, "b*": 1, "C*": 5}, "sunlight_absorbed_by_an_opaque_piece_percent": 42, "daylight_through_a_10_nm_film_percent": 28, "absorption_of_a_small_sphere_in_water_um2_per_um3": {"400 to 700 nm": 24, "700 to 1350 nm": 4.1}, "mean_interband_ε2_from_800_to_2500_nm": 27}, "structure": {"cell": {"a": 10.031}, "sites": [["La", "24e", 0.2518, 0, 0], ["Ga", "8c", 0.25, 0.25, 0.25], ["O", "4a", 0, 0, 0], ["N", "4b", 0.5, 0.5, 0.5]], "relaxed_in": "r²SCAN+rVV10", "starting_structure": "a calculated one from the Alexandria database"}, "ground_state": {"method": "r²SCAN+rVV10", "program": "dft", "energy_above_hull_meV_per_atom": 0, "magnetic_order": "none"}, "notes_on_the_results": {"notes": ["The mean ε₁ first rises through zero at 0.59 eV, but with an ε₂ of 23 that is too damped to count as a plasmon. The lowest zero that is sharp, or has little loss, is the plasmon at 9.32 eV.", "Up to 8 eV, the mean ε₂ of the transitions between bands has local peaks of 37 at 1.5 eV, 9.0 at 4.4 eV and 3.8 at 6.7 eV. It is already over 1 at 0.3 eV, the lowest energy that is looked at, so no onset is given. A clear window, in which it stays under 1 just above the plasmon, is looked for only where the plasmon lies under 5 eV.", "Between 0.5 and 5 eV, a small sphere of it in water absorbs with its most prominent peak at 3.09 eV, where its cross-section for each volume is 50 μm² per μm³ and ε is −2.2 + 6.3i. By 5 eV that cross-section has risen further, to 67. The sphere's plasmon needs ε₁ near −3.5 and a small ε₂."]}, "run_times": {"this_property": ["r²SCAN+rVV10 single point with independent-particle optics (10 atoms, 6×6×6 k-mesh, 142 empty bands, k·p interpolation between the k-points): 27 min on 4 vCPUs (AMD EPYC)."]}}